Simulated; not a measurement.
{"formula": "CaCo5Si3", "space_group": "Cmcm", "property": "plasma frequency and Fermi velocity", "method": {"name": "r²SCAN", "program": "The DFT code and BoltzTraP2 26.3.1", "known_error": "In our tests on 28 metals, its plasma frequencies missed the measured ones by 13% in the median and were mostly too high, most of all in the magnets Fe and FeSn, at 1.7 and 2.6 times the measured."}, "notes": ["BoltzTraP2 interpolated the bands from 396 irreducible k-points. The sums over the Fermi surface are at 300 K, without spin–orbit coupling. The plasma frequency is Drude's, unscreened. All electrons are taken to have one mean free path λ, which isn't calculated. Correlations that make electrons heavier are left out.", "These are the figures of the magnetic order that is given, and can change much with that order.", "The remaining notes are on the crystal's structure and ground state.", "r²SCAN puts the magnetic metals Cr, Fe and Co too low in energy beside many of their compounds, so one that has been made can seem unstable, most of all where that element is among its competing phases.", "r²SCAN can give a metal moments that are too large, or that the real one lacks, and can choose the wrong order."], "structure": {"cell": {"a": 3.826, "b": 12.139, "c": 10.616}, "sites": [["Ca", "4c", 0, 0.1908, 0.25], ["Co", "4a", 0, 0, 0], ["Co", "8f", 0, 0.1867, 0.5581], ["Co", "8f", 0, 0.4627, 0.1398], ["Si", "4c", 0, 0.9026, 0.25], ["Si", "8f", 0, 0.3667, 0.5426]], "relaxed_in": "r²SCAN", "starting_structure": "a calculated one from the Alexandria database"}, "values": {"plasma_frequency_eV": 2.88, "rms_fermi_velocity_1e5_m_per_s": 3.21, "resistivity_times_mean_free_path_1e-16_ohm_m2": 20.4, "lowest_plasma_frequency_eV": 2.33, "highest_plasma_frequency_eV": 3.68, "resistivity_times_mean_free_path_along_best_axis_1e-16_ohm_m2": 12.7, "resistivity_times_mean_free_path_along_worst_axis_1e-16_ohm_m2": 32.5, "spin_polarisation_of_current_percent": 36}, "ground_state": {"method": "r²SCAN", "program": "dft", "energy_above_hull_meV_per_atom": 56, "magnetic_order": "ferromagnetic"}, "notes_on_the_results": {"notes": ["The plasma frequency is 3.68 eV along a, 2.44 along b and 2.33 along c, with a root mean square of 2.88.", "The resistivity times λ is 12.7 × 10⁻¹⁶ Ω m² along a, 27.0 along b and 32.5 along c, with a harmonic mean of 20.4.", "The mean plasma frequency is 2.38 eV for the majority spin and 1.63 eV for the minority spin, which add in squares. In these sums the two spins have 0.24 and 0.19 states per eV and atom, with root-mean-square velocities of 3.53 and 2.74 × 10⁵ m/s. With one relaxation time, the current's spin polarisation is 36%, in favour of the majority spin."]}, "run_times": {"this_property": ["r²SCAN single point with band energies, 6 runs (18 atoms, 432 k-points, spin-polarised): from 68 s (bands at 66 k-points) to 98 s (bands at 320 k-points) on 16 vCPUs (Intel Xeon), summing to 8.3 min.", "BoltzTraP2, band interpolation and Boltzmann transport, 3 runs (18 atoms): from 6 s (19 bands, 66 irreducible k-points) to 9 s (21 bands, 396 irreducible k-points) on 4 vCPUs (AMD EPYC), summing to 22 s.", "Together these used 2.2 vCPU-hours."]}}